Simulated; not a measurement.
{"formula": "LiSr6Tl", "space_group": "I4/mmm", "property": "magnetic ground state among collinear orders", "method": {"name": "r²SCAN", "program": "dft", "known_error": "On metals with no moment on V to Ni or in an f shell in our tests, it told rightly whether a magnet has a net moment or is an antiferromagnet in 4 of 7, gave moments to 7 of 18 that have no magnetic order, and made weak magnets' moments several times too large. Its competing phases and elements may have used any of our builds. Put on one zero, their energies agreed within 0.13 meV per atom in nine of ten, but about one magnetic run in fifty ended in another state."}, "notes": ["The moments are spins alone, and a site's is that within a sphere whose radius is about 0.4 of its atom's shortest bond.", "The values leave out spin–orbit coupling."], "caution": "Some of these results are doubtful; see the notes after them.", "values": {"magnetic_order": "antiferromagnetic", "kind_of_order_is_decided_in_this_method": true, "net_moment_μB_per_formula_unit": 0.0, "site_moments_μB": {"Li": [0.07, -0.07], "Tl": [0.08, -0.08]}}, "structure": {"cell": {"a": 5.819, "c": 21.509}, "sites": [["Li", "2a", 0, 0, 0], ["Sr", "4e", 0, 0, 0.2506], ["Sr", "8g", 0, 0.5, 0.0942], ["Tl", "2b", 0, 0, 0.5]], "relaxed_in": "r²SCAN", "starting_structure": "a calculated one from the Alexandria database"}, "ground_state": {"method": "r²SCAN", "program": "dft", "energy_above_hull_meV_per_atom": 18}, "notes_on_the_results": {"notes": ["By their coarse meshes of k-points, the list's energies can be several meV off.", "Spins are opposed in all of the Li–Tl pairs at 4.11 Å and in none of the Li–Li pairs at 5.82 Å. The spins form alternating (100) layers, 2.9 Å apart. DFT often gives a metal weak moments that the real one lacks, so this one's may not be real.", "This is the lowest state found from five collinear starts. The list's distances and energies, per Li or Tl atom, are from rougher runs with fewer k-points, on the structure relaxed from parallel spins. With the two compared states relaxed and with the full k-points, this state lies 20 meV per Li or Tl atom below parallel spins."]}}